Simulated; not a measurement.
{"formula": "Bi2InO4Cl", "space_group": "P4/mmm", "property": "electric field gradients and quadrupole couplings", "method": {"name": "r²SCAN", "program": "dft", "known_error": "In our tests on 74 crystals, 83 quadrupole couplings of various elements lay typically 10% from the measured ones, and within 25% four times in five, though small ones can be far off."}, "notes": ["The gradients are for atoms at rest. Vzz is the tensor's principal value of largest size. A coupling is the size of eQVzz/h, for the isotope's tabulated quadrupole moment Q (Stone, IAEA, INDC(NDS)-0833, 2021, and for Bi arXiv:2503.19488). The gradients are calculated with harder PAW data than usual, which can change the gradients at elements other than Bi by about a tenth.", "Spin–orbit coupling is left out, which can move the gradients at and beside Bi and In. In our tests it moved some heavy elements' by next to nothing, and Bi's in Bi₂Se₃ by over half.", "The remaining notes are on the crystal's structure and ground state.", "The gap of an oxide of Zn, Cd, In or tetravalent Sn in r²SCAN is often half the real one.", "With spin–orbit coupling a gap in r²SCAN is usually too narrow, so it needn't be nearer the real one than the gap without."], "caution": "Some of these results are doubtful; see the notes after them.", "structure": {"cell": {"a": 3.806, "c": 8.951}, "sites": [["Bi", "2g", 0, 0, 0.2742], ["In", "1c", 0.5, 0.5, 0], ["O", "4i", 0, 0.5, 0.1476], ["Cl", "1d", 0.5, 0.5, 0.5]], "relaxed_in": "r²SCAN", "starting_structure": "a calculated one, made by putting other elements into a structure from the Materials Project or the Crystallography Open Database and relaxing it with the learned potential PET-OMat"}, "values": {"sites": {"Bi": {"Vzz_1e21_V_per_m2": -29.1, "asymmetry": 0.0, "Vzz_axis": "along c", "isotope": "209Bi", "quadrupole_coupling_size_MHz": 297, "highest_NQR_line_MHz": 49.5}, "In": {"Vzz_1e21_V_per_m2": -0.71, "asymmetry": 0.0, "isotope": "115In", "quadrupole_coupling_size_MHz": 13.2, "highest_NQR_line_MHz": 2.2}, "O": {"Vzz_1e21_V_per_m2": -3.52, "asymmetry": 0.89, "isotope": "17O", "quadrupole_coupling_size_MHz": 2.18, "highest_NQR_line_MHz": 0.587}, "Cl": {"Vzz_1e21_V_per_m2": 1.44, "asymmetry": 0.0, "isotope": "35Cl", "quadrupole_coupling_size_MHz": 2.85, "highest_NQR_line_MHz": 1.43}}}, "ground_state": {"method": "r²SCAN", "program": "dft", "energy_above_hull_meV_per_atom": 8, "magnetic_order": "none"}, "notes_on_the_results": {"notes": ["By Löwdin's projections, Bi's p orbital along the axis of Vzz holds 0.68 electrons, and the two across it 0.54 each on average. These counts move charge from anions to cations, so they compare only between sites with like neighbours, and to about 0.03 electron. In our tests an imbalance of under 0.2 electron followed the gradient poorly.", "Where the asymmetry is near 1, Vzz's sign and axis say little."]}, "run_times": {"this_property": ["r²SCAN single point with electric field gradients (8 atoms, 294 k-points, 800 eV cutoff): 19 s on 4 vCPUs (Intel Xeon).", "r²SCAN single point (8 atoms, 294 k-points): 13 s on 4 vCPUs (Intel Xeon).", "Together these used 2.1 vCPU-minutes."]}}